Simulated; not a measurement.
{"formula": "C21H14BrNO", "space_group": "P-1", "property": "relaxed structure and formation energy", "method": {"name": "r²SCAN+rVV10", "program": "dft", "known_error": "On molecular and organic crystals with hydrogen in our tests, none with a Hubbard U, it put 14 formation energies 0.1 eV per atom below their measured enthalpies, and made volumes 5% too small, on average. Its competing phases and elements may have used any of our builds. Put on one zero, their energies agreed within 0.13 meV per atom in nine of ten, but about one magnetic run in fifty ended in another state."}, "notes": ["The hull is built from a list of measured and predicted phases of these elements, in the same method. Most of those were relaxed by a learned potential and then loosely by DFT, which in a few left the potential's cell as it was.", "The formation energy leaves out zero-point energy, which matters with so much hydrogen.", "The cohesive energy is relative to free atoms, and not to free molecules.", "An organic compound can lie far above the hull and still keep, since its bonds change only over high barriers.", "The groups are judged by their atoms' distances, and leave out bonds to metals.", "A label such as C1 counts that element's sites, in the structure's order.", "The formation energy is relative to graphite, H₂ molecules, O₂ molecules, N₂ molecules and solid Br₂.", "Our list of phases has no other structure of this formula, so none was compared."], "caution": "Some of these results are doubtful; see the notes after them.", "structure": {"cell": {"a": 7.223, "b": 9.257, "c": 12.693, "alpha": 95.81, "beta": 98.66, "gamma": 112.07}, "sites": [["C", "2i", 0.0021, 0.3946, 0.2929], ["C", "2i", 0.0165, 0.1316, 0.3757], ["C", "2i", 0.0637, 0.8835, 0.733], ["C", "2i", 0.071, 0.7519, 0.7759], ["C", "2i", 0.0858, 0.4113, 0.4013], ["C", "2i", 0.0914, 0.2788, 0.4415], ["C", "2i", 0.1539, 0.7647, 0.8899], ["C", "2i", 0.204, 0.8885, 0.9711], ["C", "2i", 0.2172, 0.3564, 0.9281], ["C", "2i", 0.2466, 0.6132, 0.0122], ["C", "2i", 0.2619, 0.4704, 0.019], ["C", "2i", 0.2817, 0.8779, 0.079], ["C", "2i", 0.298, 0.7388, 0.0996], ["C", "2i", 0.318, 0.8183, 0.295], ["C", "2i", 0.349, 0.0121, 0.1679], ["C", "2i", 0.3769, 0.7224, 0.2119], ["C", "2i", 0.376, 0.985, 0.2754], ["C", "2i", 0.396, 0.1673, 0.1493], ["C", "2i", 0.4493, 0.112, 0.3601], ["C", "2i", 0.4715, 0.2932, 0.2351], ["C", "2i", 0.4976, 0.2656, 0.3407], ["H", "2i", 0.0082, 0.5037, 0.7385], ["H", "2i", 0.0222, 0.0293, 0.408], ["H", "2i", 0.1196, 0.9992, 0.7831], ["H", "2i", 0.1434, 0.5254, 0.4534], ["H", "2i", 0.1802, 0.9926, 0.9528], ["H", "2i", 0.1521, 0.7652, 0.289], ["H", "2i", 0.3175, 0.5986, 0.2219], ["H", "2i", 0.3142, 0.4452, 0.0964], ["H", "2i", 0.3807, 0.1904, 0.067], ["H", "2i", 0.3898, 0.8166, 0.3768], ["H", "2i", 0.4451, 0.6361, 0.5925], ["H", "2i", 0.4567, 0.2376, 0.7754], ["H", "2i", 0.4674, 0.0898, 0.4426], ["H", "2i", 0.4835, 0.5862, 0.78], ["O", "2i", 0.1786, 0.6317, 0.9107], ["N", "2i", 0.1814, 0.2597, 0.8528], ["Br", "2i", 0.2038, 0.2976, 0.5902]], "relaxed_in": "r²SCAN+rVV10", "before_relaxation": {"source": "a measured one from the Crystallography Open Database", "space_group": "P-1", "cell": {"a": 7.372, "b": 9.378, "c": 12.837, "alpha": 96.36, "beta": 99.2, "gamma": 111.9}, "sites": [["C", "2i", 0.002, 0.3927, 0.2914], ["C", "2i", 0.0098, 0.1314, 0.3696], ["C", "2i", 0.0651, 0.8807, 0.7356], ["C", "2i", 0.0721, 0.7521, 0.7785], ["C", "2i", 0.0837, 0.4085, 0.3988], ["C", "2i", 0.0858, 0.2771, 0.4367], ["C", "2i", 0.1549, 0.7649, 0.8923], ["C", "2i", 0.2051, 0.8872, 0.9727], ["C", "2i", 0.2167, 0.3608, 0.9272], ["C", "2i", 0.2483, 0.6146, 0.0125], ["C", "2i", 0.2633, 0.4754, 0.0189], ["C", "2i", 0.2852, 0.8781, 0.0813], ["C", "2i", 0.3019, 0.7437, 0.1011], ["C", "2i", 0.3285, 0.8247, 0.2962], ["C", "2i", 0.3535, 0.0128, 0.1699], ["C", "2i", 0.3821, 0.7273, 0.2123], ["C", "2i", 0.3829, 0.9887, 0.2765], ["C", "2i", 0.3966, 0.165, 0.1513], ["C", "2i", 0.4557, 0.116, 0.3601], ["C", "2i", 0.47, 0.2905, 0.2361], ["C", "2i", 0.4968, 0.2645, 0.3405], ["H", "2i", 0.0043, 0.5185, 0.7355], ["H", "2i", 0.0106, 0.0418, 0.3973], ["H", "2i", 0.1145, 0.9797, 0.7817], ["H", "2i", 0.1372, 0.5074, 0.4453], ["H", "2i", 0.177, 0.978, 0.954], ["H", "2i", 0.183, 0.7755, 0.2935], ["H", "2i", 0.3248, 0.616, 0.2192], ["H", "2i", 0.326, 0.472, 0.077], ["H", "2i", 0.3752, 0.1825, 0.0797], ["H", "2i", 0.4009, 0.827, 0.3687], ["H", "2i", 0.456, 0.6499, 0.6011], ["H", "2i", 0.4705, 0.2374, 0.7751], ["H", "2i", 0.4775, 0.1002, 0.4321], ["H", "2i", 0.4983, 0.6063, 0.7772], ["O", "2i", 0.1785, 0.6321, 0.9118], ["N", "2i", 0.1805, 0.2647, 0.8531], ["Br", "2i", 0.1908, 0.2941, 0.5857]]}}, "values": {"formation_energy_eV_per_atom": 0.009, "energy_above_hull_meV_per_atom": 256, "cohesive_energy_eV_per_atom": 5.35, "band_gap_eV": 1.71, "gap_is_direct": false, "least_direct_gap_eV": 1.73, "density_g_per_cm3": 1.63, "volume_Å3_per_atom": 10.08, "magnetic_order": "none", "covalent_groups_of_non_metals_per_formula_unit": {"C21H14BrNO": 1}, "dimensions_of_bonding": 0, "is_polar": false, "nearest_neighbours_Å": {"C–H": 1.08, "C–N": 1.17, "C–O": 1.35, "C–C": 1.36, "C–Br": 1.9}, "neighbours": {"C1, C2, C3, C5, C8, C11, C18, C19, C20 and C21": "1 H at 1.08 to 1.09 Å and 2 C at 1.36 to 1.43 Å (C–C–C 119 to 122°)", "C4, C12, C13, C15 and C17": "3 C at 1.38 to 1.50 Å", "C6": "2 C at 1.39 Å (122° apart) and 1 Br at 1.90 Å", "C7 and C10": "1 O at 1.35 to 1.36 Å and 2 C at 1.36 to 1.46 Å", "C9": "1 N at 1.17 Å and 1 C at 1.39 Å (N–C–C 179°)", "C14 and C16": "2 H at 1.09 to 1.10 Å (106 to 107° apart) and 2 C at 1.50 to 1.52 Å (C–C–C 111°)", "H1, H2, H3, H4, H5, H6, H7, H8, H9, H10, H11, H12, H13 and H14": "1 C at 1.08 to 1.10 Å", "O": "2 C at 1.35 and 1.36 Å (122° apart)", "N": "1 C at 1.17 Å", "Br": "1 C at 1.90 Å"}, "lowest_mixture_of_other_formulas": [{"formula": "C", "share_of_atoms": 0.5}, {"formula": "CH4", "space_group": "I-43m", "share_of_atoms": 0.263, "formation_energy_eV_per_atom": -0.258, "structure_is_from": "the Materials Project"}, {"formula": "NH4Br", "space_group": "P-43m", "share_of_atoms": 0.158, "formation_energy_eV_per_atom": -0.6, "structure_is_from": "the Materials Project"}, {"formula": "H2O", "space_group": "R-3", "share_of_atoms": 0.079, "formation_energy_eV_per_atom": -1.067, "structure_is_from": "the Materials Project"}], "energy_above_that_mixture_meV_per_atom": 256}, "measured": ["Measured at 183 K: a = 7.372 Å, b = 9.378 Å, c = 12.837 Å, α = 96.36°, β = 99.20° and γ = 111.90° (Yadav et al., Organic & biomolecular chemistry, 2014; COD 7153693). The relaxed volume is 4.1% smaller. In the measured cell, the relaxed fractional coordinates put every atom but H within 0.10 Å of its measured place, and every H within 0.37 Å. A measured place of H is often rough, above all where it was found with X-rays, which hardly see H and put it too near the atom that it is bonded to."], "notes_on_the_results": {"notes": ["DFT reaches this structure both by itself and after a learned potential has taken the relaxation's first steps. No distortion of lower symmetry was looked for, except any that an order of spins or orbitals brings, so the crystal may be unstable against one.", "The strongest bonds, judged by their lengths, form separate C₂₁H₁₄ONBr groups, and the shortest contact between those is H–H at 2.10 Å. Between atoms other than H it is C–O at 3.19 Å.", "No moments survive from a start with parallel spins.", "The band gap is indirect, from a point near k = (0.1, 0.29, 0.25) to the zone-boundary point k = (0.5, 0, 0). The least direct gap lies at the zone-boundary point k = (0, 0.5, −0.5). Here k is in the reciprocal axes of the conventional cell.", "In our tests on crystals of molecules, so narrow a gap in r²SCAN+rVV10 was typically 25 to 40% narrower than HSE06's, which may itself be too narrow."]}, "run_times": {"relaxation_and_ground_state": ["The learned potential PET-MAD, first guess at the structure, which DFT may not use (76 atoms): 54 s on 4 vCPUs (AMD EPYC).", "r²SCAN+rVV10 single point, 2 runs (76 atoms, spin-polarised): 15 s (18 k-points) and 16 s (12 k-points) on 16 vCPUs (AMD EPYC).", "r²SCAN+rVV10 relaxation, 4 runs (76 atoms): from 15 s (18 k-points, 2 steps) to 47 s (12 k-points, 14 steps) on 16 vCPUs, summing to 2.1 min.", "r²SCAN+rVV10 single point with band energies, 2 runs (76 atoms, 18 k-points): 21 s (bands at 45 k-points) and 42 s (bands at 64 k-points) on 16 vCPUs (AMD EPYC).", "Together these used 63 vCPU-minutes."]}}